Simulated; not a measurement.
{"film": "amorphous ZnSnO₃", "guest": "Cr", "method": "Plane-wave PAW DFT in our DFT code, at Γ, in fixed periodic cells with one added atom of the guest. Many starts were proposed by a learned potential, and r²SCAN found every structure here, with a cutoff of 330 eV, coarse grids and a held total spin. Energies are single points at those structures, with a free spin and the program's search for lower electronic states, in r²SCAN, r²SCAN+rVV10 and PBEsol at 570 eV, and in HSE06 and DD-PBE0 at 510 eV. (The cutoffs are smooth, and the program's warnings quote their upper ends, 10% higher.) Another method may prefer another site, spin or path than r²SCAN's. DD-PBE0 is PBE0 with 1/ε∞ of exact exchange, here 0.24. A full shell with a wide gap was tested for a magnetic state only in r²SCAN. There is no spin–orbit coupling, and no thermal or zero-point term. A cell's highest filled and lowest empty Kohn–Sham levels are given where they lie at the guest, shifted for its images, which can put them outside the gap.", "cells": "The film is modelled by 6 periodic cells, with no surface, which were chosen from 8 for a low energy and a wide gap. First the learned potential PET-MAD-S 1.6 quenched them from the melt at a median rate of about 60 K/ps, with springs to keep hot anions from pairing. r²SCAN, in an earlier build of our DFT code, then aged each by keeping whichever of over 100 local disturbances lowered it, and r²SCAN+rVV10 relaxed it to zero stress. This record uses 2 of them.", "check_against_measurements": "We found no measured energy of solution or charge level to check these against. Ten ions' bonds in silica, two silicate glasses and As₂Se₃ were a mean of 3.7% from those in X-ray absorption, and mostly too long, which missed our mark of 3%. The measured ions have compensating charges nearby, which these lack, and six are in a glass of another composition.", "known_errors": "Cells scatter by a median 0.14 eV, and in 10 trials another seed's first search moved the stablest energy by a mean of 0.15 eV (each about 6% of a typical one), and at worst by 0.65 eV. In cells four times as large, 9 energies at charge +1 moved by a mean of 0.02 eV (about 1%), 16 at +2 by 0.10 eV (2%), and 10 at higher charges by 0.25 eV (5%), and at worst by 0.53 eV. About a tenth of charged sites have a potential that is centred away from the guest, and can be further off. VASP's r²SCAN, at the same structures, differed from 21 energies of solution by a mean of 0.04 eV (1.5%). A search twice as hard found a site over 0.1 eV lower for 16 of 81 charges, and ended that much higher for 3. Real films have rarer and deeper sites, and other defects, than a few small cells do, and their density may differ.", "film_alone": {"atoms_in_a_cell": {"O": 63, "Sn": 21, "Zn": 21}, "density_g_per_cm3": 6.42, "r²SCAN_permittivity_at_Γ_as_a_median_of_three_cells": {"static": 15.03, "optical": 4.12}, "gap_at_Γ_eV": {"r²SCAN": 1.27, "r²SCAN+rVV10": 1.23, "PBEsol": 0.72, "HSE06": 2.41, "DD-PBE0": 3.04}}, "definitions": "An energy of solution is that of moving one atom from its own crystal (antiferromagnetic bcc Cr, relaxed in each semilocal method on a dense mesh), or from the vacuum, to the lowest site found in a cell. Any electrons go to or from the middle of that method's gap. A real contact sets another Fermi level, and each eV higher adds the charge × 1 eV, so a negative energy needn't mean that the metal dissolves. A charge is the whole cell's, and needn't be the guest's oxidation state. Its images are corrected by Kumagai and Oba's scheme. Charges from 0 to +4 were tried. A learned potential relaxed over 100 starts in a cell, in its voids and its bonds, and at each charge r²SCAN relaxed the lowest few and some others. The guest replaces no atom, so a slow reaction with the film could end lower. A charge has values only if r²SCAN leaves no loose electron, hole or spin in the film in at least half of the cells, though the film's own bonds may take up or give a pair of electrons. A level under 0 or over the gap lies in a band. Two of the film's atoms count as bonded up to 0.33 Å over their covalent radii's sum, unless both are Si, Ge, B or P and they share two or more N, O or C neighbours. A bond is listed as broken or made only if their distance also changes by over 0.5 Å, and a metal's contacts with metals, Si or Ge aren't listed.", "references'_moments_μB": {"the_free_atom": 6.0, "an_atom_of_its_crystal": {"r²SCAN": 2.4, "r²SCAN+rVV10": 2.4, "PBEsol": 0.0}}, "methods_agree_on": {"the_sign_from_its_crystal": true, "the_sign_from_the_free_atom": true}, "doubts": ["Some of these results are doubtful; see the notes after them."], "notes_on_the_results": {"doubts": ["At charge +3 in cell 2, in r²SCAN, r²SCAN+rVV10, PBEsol, HSE06 and DD-PBE0, an electron lies in the film, away from the guest.", "At charge +3 in cell 2, the state in PBEsol has a moment of about 2 μB, but the structure was found with 3.", "At charge +3 in cell 2, the program questions the state or energy in PBEsol (changed_orbitals).", "At charge +3 in cell 2, the program questions the state or energy in HSE06 and DD-PBE0 (gap_may_close).", "At charge +3, the cells' sites rank quite differently in PBEsol, HSE06 and DD-PBE0 than in r²SCAN, so the mean there is probably too high, and its levels unsure.", "At charge +4 in cell 2, the program questions the state or energy in PBEsol (changed_orbitals)."]}, "run_times": ["the guest's starting places, by geometry alone, 2 runs: 7 to 9 s each on 4 vCPUs (AMD EPYC 9755).", "relaxations with a learned potential, and not DFT, 20 runs (106 atoms): 5 to 20 s each on one shared H100.", "relaxations at each charge, in r²SCAN at the searches' cutoff, in our DFT code, 2 runs (106 atoms): 131 to 154 s each on one H100.", "single points in r²SCAN, then r²SCAN+rVV10, then PBEsol, with the search for lower states, in our DFT code, 6 runs (105 to 106 atoms): 123 to 319 s each on 8 vCPUs (AMD EPYC, AMD EPYC 9755).", "single points in HSE06, then DD-PBE0, with the search for lower states, in our DFT code, 2 runs (105 atoms): 32 to 37 s each on one H200.", "single points in HSE06, then DD-PBE0, with the search for lower states, in our DFT code, 4 runs (106 atoms): 34 to 40 s each on one H100.", "relaxations of the film with the guest taken out, in r²SCAN at the searches' cutoff, in our DFT code, 2 runs (105 atoms): 221 to 280 s each on 4 vCPUs (AMD EPYC 9755).", "relaxations at each charge, in r²SCAN at the searches' cutoff, in our DFT code (106 atoms): 263 s on 4 vCPUs (AMD EPYC 9755).", "single points in r²SCAN, with the search for lower states, in our DFT code (105 atoms): 212 s on 8 vCPUs (AMD EPYC 9755).", "the free atom in r²SCAN, in our DFT code (1 atoms): 26 s on 8 vCPUs (AMD EPYC).", "the free atom in r²SCAN+rVV10, in our DFT code (1 atoms): 35 s on 8 vCPUs (AMD EPYC).", "the free atom in PBEsol, in our DFT code (1 atoms): 19 s on 8 vCPUs (AMD EPYC).", "the free atom in HSE06, in our DFT code (1 atoms): 29 s on 8 vCPUs (AMD EPYC).", "the free atom in DD-PBE0, in our DFT code (1 atoms): 40 s on 8 vCPUs (AMD EPYC 9755).", "the guest's own crystal, relaxed in r²SCAN, in our DFT code (2 atoms): 11 s on 8 vCPUs (AMD EPYC).", "the guest's own crystal, relaxed in r²SCAN+rVV10, in our DFT code (2 atoms): 11 s on 8 vCPUs (AMD EPYC).", "the guest's own crystal, relaxed in PBEsol, in our DFT code (2 atoms): 16 s on 8 vCPUs (AMD EPYC)."]}